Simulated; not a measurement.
{"series": "A molecule breaks one of a surface atom's bonds (the etchant: HF; the proton's relay: none; the surface: Si(100)-(2×1), with one H on each dimer atom; the site: 1; the bond: to *Si (a back bond); the atom's end groups: F; the atom's bonds to the solid: 3)", "what_changes": "the reacting element", "about": "These values are gathered from the members' own records, and the series may have further members that aren't given here. A pair of members is compared in the methods that have both. The methods disagree on it if two put it in opposite orders, each by more than any stated margin, and it's otherwise too close to tell if one is within that margin. Signs are counted likewise. A percentage is null where the mean size is within the margin. Agreement between methods doesn't show that they're right.", "quantities": [{"quantity": "the barrier from the lowest earlier minimum on the surface to the saddle, in eV", "methods_and_checks": ["Plane-wave PAW DFT on slabs in the DFT code, with no zero-point terms. A learned potential proposed the structures, r²SCAN+rVV10 converged them, and any other method is a single point on those. Where 17 saddles from the same search were set against experiments, mostly for small molecules on silicon and metals, r²SCAN+rVV10's energy from the gas was off by 0.38 eV on average (70% of their mean size), and too low in 16. Against seven measured activation energies of eliminations from silanes, halodisilanes and germanes in the gas, r²SCAN+rVV10 with zero-point terms was off by 0.18 eV on average (8%), and missed our mark on the changes between like reactions (0.28 eV off, or about 100% of their mean size). On those molecules ωB97M-V (7%) and CCSD(T) (5%) met our marks. The highest step of one atom's removal didn't predict the measured activation energies of eight whole etches of Si and SiO₂, and missed our mark. Three of those, all by halogens or their atoms, had a stage for which no path to a stable product was found, and the other five were off by 0.8 eV on average (about 80%). RPBE has no dispersion term, so can put a state that dispersion binds, as it does a large adsorbed molecule, far too high. The methods' agreement is therefore also counted without it. A value “on a cluster” is a hybrid's on the slab, corrected to the named method on a cluster that is cut from it, and so isn't independent of that hybrid's."], "members": [{"member": "Ge", "note": "Its own record lists a doubt.", "r²SCAN+rVV10": 1.85, "CCSD(T) on a cluster": 2.23, "HSE06-D3(BJ)": 2.01, "rev-vdW-DF2": 1.77, "RPBE": 1.81, "ωB97M-V": 2.11}, {"member": "Si", "note": "Its own record lists a doubt.", "r²SCAN+rVV10": 1.56, "CCSD(T) on a cluster": 1.91, "HSE06-D3(BJ)": 1.72, "rev-vdW-DF2": 1.51, "RPBE": 1.59, "ωB97M-V": 1.79}], "agreement": {"margin": 0.03, "all methods but CCSD(T) on a cluster and RPBE": {"on_each_member's_sign": {"agree": 2, "disagree": 0}, "on_each_pair's_order": {"agree": 1, "disagree": 0}}, "all methods": {"on_each_member's_sign": {"agree": 2, "disagree": 0}, "on_each_pair's_order": {"agree": 1, "disagree": 0}}, "HSE06-D3(BJ) against r²SCAN+rVV10": {"on_each_member's_sign": {"agree": 2, "disagree": 0}, "on_each_pair's_order": {"agree": 1, "disagree": 0}, "mean_difference": 0.16, "mean_absolute_difference_as_percent_of_the_mean_size": 9.4, "mean_absolute_difference_in_changes_between_members_as_percent_of_their_mean_size": 0.0}, "rev-vdW-DF2 against r²SCAN+rVV10": {"on_each_member's_sign": {"agree": 2, "disagree": 0}, "on_each_pair's_order": {"agree": 1, "disagree": 0}, "mean_difference": -0.065, "mean_absolute_difference_as_percent_of_the_mean_size": 3.8, "mean_absolute_difference_in_changes_between_members_as_percent_of_their_mean_size": 10.3}, "ωB97M-V against r²SCAN+rVV10": {"on_each_member's_sign": {"agree": 2, "disagree": 0}, "on_each_pair's_order": {"agree": 1, "disagree": 0}, "mean_difference": 0.245, "mean_absolute_difference_as_percent_of_the_mean_size": 14.4, "mean_absolute_difference_in_changes_between_members_as_percent_of_their_mean_size": 10.3}, "CCSD(T) on a cluster against r²SCAN+rVV10": {"on_each_member's_sign": {"agree": 2, "disagree": 0}, "on_each_pair's_order": {"agree": 1, "disagree": 0}, "mean_difference": 0.365, "mean_absolute_difference_as_percent_of_the_mean_size": 21.4, "mean_absolute_difference_in_changes_between_members_as_percent_of_their_mean_size": 10.3}, "RPBE against r²SCAN+rVV10": {"on_each_member's_sign": {"agree": 2, "disagree": 0}, "on_each_pair's_order": {"agree": 1, "disagree": 0}, "mean_difference": -0.005, "mean_absolute_difference_as_percent_of_the_mean_size": 2.1, "mean_absolute_difference_in_changes_between_members_as_percent_of_their_mean_size": 24.1}}}, {"quantity": "the largest rise on the whole way from the reactants to the products, any desorption included, in eV", "methods_and_checks": ["Plane-wave PAW DFT on slabs in the DFT code, with no zero-point terms. A learned potential proposed the structures, r²SCAN+rVV10 converged them, and any other method is a single point on those. Where 17 saddles from the same search were set against experiments, mostly for small molecules on silicon and metals, r²SCAN+rVV10's energy from the gas was off by 0.38 eV on average (70% of their mean size), and too low in 16. Against seven measured activation energies of eliminations from silanes, halodisilanes and germanes in the gas, r²SCAN+rVV10 with zero-point terms was off by 0.18 eV on average (8%), and missed our mark on the changes between like reactions (0.28 eV off, or about 100% of their mean size). On those molecules ωB97M-V (7%) and CCSD(T) (5%) met our marks. The highest step of one atom's removal didn't predict the measured activation energies of eight whole etches of Si and SiO₂, and missed our mark. Three of those, all by halogens or their atoms, had a stage for which no path to a stable product was found, and the other five were off by 0.8 eV on average (about 80%). RPBE has no dispersion term, so can put a state that dispersion binds, as it does a large adsorbed molecule, far too high. The methods' agreement is therefore also counted without it. A value “on a cluster” is a hybrid's on the slab, corrected to the named method on a cluster that is cut from it, and so isn't independent of that hybrid's."], "members": [{"member": "Ge", "note": "Its own record lists a doubt.", "r²SCAN+rVV10": 1.85, "CCSD(T) on a cluster": 2.23, "HSE06-D3(BJ)": 2.01, "rev-vdW-DF2": 1.77, "RPBE": 1.81, "ωB97M-V": 2.11}, {"member": "Si", "note": "Its own record lists a doubt.", "r²SCAN+rVV10": 1.56, "CCSD(T) on a cluster": 1.91, "HSE06-D3(BJ)": 1.72, "rev-vdW-DF2": 1.51, "RPBE": 1.59, "ωB97M-V": 1.79}], "agreement": {"margin": 0.03, "all methods but CCSD(T) on a cluster and RPBE": {"on_each_member's_sign": {"agree": 2, "disagree": 0}, "on_each_pair's_order": {"agree": 1, "disagree": 0}}, "all methods": {"on_each_member's_sign": {"agree": 2, "disagree": 0}, "on_each_pair's_order": {"agree": 1, "disagree": 0}}, "HSE06-D3(BJ) against r²SCAN+rVV10": {"on_each_member's_sign": {"agree": 2, "disagree": 0}, "on_each_pair's_order": {"agree": 1, "disagree": 0}, "mean_difference": 0.16, "mean_absolute_difference_as_percent_of_the_mean_size": 9.4, "mean_absolute_difference_in_changes_between_members_as_percent_of_their_mean_size": 0.0}, "rev-vdW-DF2 against r²SCAN+rVV10": {"on_each_member's_sign": {"agree": 2, "disagree": 0}, "on_each_pair's_order": {"agree": 1, "disagree": 0}, "mean_difference": -0.065, "mean_absolute_difference_as_percent_of_the_mean_size": 3.8, "mean_absolute_difference_in_changes_between_members_as_percent_of_their_mean_size": 10.3}, "ωB97M-V against r²SCAN+rVV10": {"on_each_member's_sign": {"agree": 2, "disagree": 0}, "on_each_pair's_order": {"agree": 1, "disagree": 0}, "mean_difference": 0.245, "mean_absolute_difference_as_percent_of_the_mean_size": 14.4, "mean_absolute_difference_in_changes_between_members_as_percent_of_their_mean_size": 10.3}, "CCSD(T) on a cluster against r²SCAN+rVV10": {"on_each_member's_sign": {"agree": 2, "disagree": 0}, "on_each_pair's_order": {"agree": 1, "disagree": 0}, "mean_difference": 0.365, "mean_absolute_difference_as_percent_of_the_mean_size": 21.4, "mean_absolute_difference_in_changes_between_members_as_percent_of_their_mean_size": 10.3}, "RPBE against r²SCAN+rVV10": {"on_each_member's_sign": {"agree": 2, "disagree": 0}, "on_each_pair's_order": {"agree": 1, "disagree": 0}, "mean_difference": -0.005, "mean_absolute_difference_as_percent_of_the_mean_size": 2.1, "mean_absolute_difference_in_changes_between_members_as_percent_of_their_mean_size": 24.1}}}, {"quantity": "the saddle's energy from the gas, in eV", "methods_and_checks": ["Plane-wave PAW DFT on slabs in the DFT code, with no zero-point terms. A learned potential proposed the structures, r²SCAN+rVV10 converged them, and any other method is a single point on those. Where 17 saddles from the same search were set against experiments, mostly for small molecules on silicon and metals, r²SCAN+rVV10's energy from the gas was off by 0.38 eV on average (70% of their mean size), and too low in 16. Against seven measured activation energies of eliminations from silanes, halodisilanes and germanes in the gas, r²SCAN+rVV10 with zero-point terms was off by 0.18 eV on average (8%), and missed our mark on the changes between like reactions (0.28 eV off, or about 100% of their mean size). On those molecules ωB97M-V (7%) and CCSD(T) (5%) met our marks. The highest step of one atom's removal didn't predict the measured activation energies of eight whole etches of Si and SiO₂, and missed our mark. Three of those, all by halogens or their atoms, had a stage for which no path to a stable product was found, and the other five were off by 0.8 eV on average (about 80%). RPBE has no dispersion term, so can put a state that dispersion binds, as it does a large adsorbed molecule, far too high. The methods' agreement is therefore also counted without it. A value “on a cluster” is a hybrid's on the slab, corrected to the named method on a cluster that is cut from it, and so isn't independent of that hybrid's."], "members": [{"member": "Ge", "note": "Its own record lists a doubt.", "r²SCAN+rVV10": 1.29, "CCSD(T) on a cluster": 1.74, "HSE06-D3(BJ)": 1.53, "rev-vdW-DF2": 1.26, "RPBE": 1.62, "ωB97M-V": 1.56}, {"member": "Si", "note": "Its own record lists a doubt.", "r²SCAN+rVV10": 1.17, "CCSD(T) on a cluster": 1.57, "HSE06-D3(BJ)": 1.39, "rev-vdW-DF2": 1.17, "RPBE": 1.53, "ωB97M-V": 1.41}], "agreement": {"margin": 0.03, "all methods but CCSD(T) on a cluster and RPBE": {"on_each_member's_sign": {"agree": 2, "disagree": 0}, "on_each_pair's_order": {"agree": 1, "disagree": 0}}, "all methods": {"on_each_member's_sign": {"agree": 2, "disagree": 0}, "on_each_pair's_order": {"agree": 1, "disagree": 0}}, "HSE06-D3(BJ) against r²SCAN+rVV10": {"on_each_member's_sign": {"agree": 2, "disagree": 0}, "on_each_pair's_order": {"agree": 1, "disagree": 0}, "mean_difference": 0.23, "mean_absolute_difference_as_percent_of_the_mean_size": 18.7, "mean_absolute_difference_in_changes_between_members_as_percent_of_their_mean_size": 16.7}, "rev-vdW-DF2 against r²SCAN+rVV10": {"on_each_member's_sign": {"agree": 2, "disagree": 0}, "on_each_pair's_order": {"agree": 1, "disagree": 0}, "mean_difference": -0.015, "mean_absolute_difference_as_percent_of_the_mean_size": 1.2, "mean_absolute_difference_in_changes_between_members_as_percent_of_their_mean_size": 25.0}, "ωB97M-V against r²SCAN+rVV10": {"on_each_member's_sign": {"agree": 2, "disagree": 0}, "on_each_pair's_order": {"agree": 1, "disagree": 0}, "mean_difference": 0.255, "mean_absolute_difference_as_percent_of_the_mean_size": 20.7, "mean_absolute_difference_in_changes_between_members_as_percent_of_their_mean_size": 25.0}, "CCSD(T) on a cluster against r²SCAN+rVV10": {"on_each_member's_sign": {"agree": 2, "disagree": 0}, "on_each_pair's_order": {"agree": 1, "disagree": 0}, "mean_difference": 0.425, "mean_absolute_difference_as_percent_of_the_mean_size": 34.6, "mean_absolute_difference_in_changes_between_members_as_percent_of_their_mean_size": 41.7}, "RPBE against r²SCAN+rVV10": {"on_each_member's_sign": {"agree": 2, "disagree": 0}, "on_each_pair's_order": {"agree": 1, "disagree": 0}, "mean_difference": 0.345, "mean_absolute_difference_as_percent_of_the_mean_size": 28.0, "mean_absolute_difference_in_changes_between_members_as_percent_of_their_mean_size": 25.0}}}, {"quantity": "the adsorption energy, in eV", "methods_and_checks": ["Plane-wave PAW DFT on slabs in the DFT code, with no zero-point terms. A learned potential proposed the structures, r²SCAN+rVV10 converged them, and any other method is a single point on those. Where 17 saddles from the same search were set against experiments, mostly for small molecules on silicon and metals, r²SCAN+rVV10's energy from the gas was off by 0.38 eV on average (70% of their mean size), and too low in 16. Against seven measured activation energies of eliminations from silanes, halodisilanes and germanes in the gas, r²SCAN+rVV10 with zero-point terms was off by 0.18 eV on average (8%), and missed our mark on the changes between like reactions (0.28 eV off, or about 100% of their mean size). On those molecules ωB97M-V (7%) and CCSD(T) (5%) met our marks. The highest step of one atom's removal didn't predict the measured activation energies of eight whole etches of Si and SiO₂, and missed our mark. Three of those, all by halogens or their atoms, had a stage for which no path to a stable product was found, and the other five were off by 0.8 eV on average (about 80%). RPBE has no dispersion term, so can put a state that dispersion binds, as it does a large adsorbed molecule, far too high. The methods' agreement is therefore also counted without it. A value “on a cluster” is a hybrid's on the slab, corrected to the named method on a cluster that is cut from it, and so isn't independent of that hybrid's."], "members": [{"member": "Ge", "note": "Its own record lists a doubt.", "r²SCAN+rVV10": -0.56, "CCSD(T) on a cluster": -0.5, "HSE06-D3(BJ)": -0.48, "rev-vdW-DF2": -0.51, "RPBE": -0.19, "ωB97M-V": -0.54}, {"member": "Si", "note": "Its own record lists a doubt.", "r²SCAN+rVV10": -0.39, "CCSD(T) on a cluster": -0.34, "HSE06-D3(BJ)": -0.33, "rev-vdW-DF2": -0.34, "RPBE": -0.07, "ωB97M-V": -0.38}], "agreement": {"margin": 0.03, "all methods but CCSD(T) on a cluster and RPBE": {"on_each_member's_sign": {"agree": 2, "disagree": 0}, "on_each_pair's_order": {"agree": 1, "disagree": 0}}, "all methods": {"on_each_member's_sign": {"agree": 2, "disagree": 0}, "on_each_pair's_order": {"agree": 1, "disagree": 0}}, "HSE06-D3(BJ) against r²SCAN+rVV10": {"on_each_member's_sign": {"agree": 2, "disagree": 0}, "on_each_pair's_order": {"agree": 1, "disagree": 0}, "mean_difference": 0.07, "mean_absolute_difference_as_percent_of_the_mean_size": 14.7, "mean_absolute_difference_in_changes_between_members_as_percent_of_their_mean_size": 11.8}, "rev-vdW-DF2 against r²SCAN+rVV10": {"on_each_member's_sign": {"agree": 2, "disagree": 0}, "on_each_pair's_order": {"agree": 1, "disagree": 0}, "mean_difference": 0.05, "mean_absolute_difference_as_percent_of_the_mean_size": 10.5, "mean_absolute_difference_in_changes_between_members_as_percent_of_their_mean_size": 0.0}, "ωB97M-V against r²SCAN+rVV10": {"on_each_member's_sign": {"agree": 2, "disagree": 0}, "on_each_pair's_order": {"agree": 1, "disagree": 0}, "mean_difference": 0.015, "mean_absolute_difference_as_percent_of_the_mean_size": 3.2, "mean_absolute_difference_in_changes_between_members_as_percent_of_their_mean_size": 5.9}, "CCSD(T) on a cluster against r²SCAN+rVV10": {"on_each_member's_sign": {"agree": 2, "disagree": 0}, "on_each_pair's_order": {"agree": 1, "disagree": 0}, "mean_difference": 0.055, "mean_absolute_difference_as_percent_of_the_mean_size": 11.6, "mean_absolute_difference_in_changes_between_members_as_percent_of_their_mean_size": 5.9}, "RPBE against r²SCAN+rVV10": {"on_each_member's_sign": {"agree": 2, "disagree": 0}, "on_each_pair's_order": {"agree": 1, "disagree": 0}, "mean_difference": 0.345, "mean_absolute_difference_as_percent_of_the_mean_size": 72.6, "mean_absolute_difference_in_changes_between_members_as_percent_of_their_mean_size": 29.4}}}, {"quantity": "the reaction energy, in eV", "methods_and_checks": ["Plane-wave PAW DFT on slabs in the DFT code, with no zero-point terms. A learned potential proposed the structures, r²SCAN+rVV10 converged them, and any other method is a single point on those. Where 17 saddles from the same search were set against experiments, mostly for small molecules on silicon and metals, r²SCAN+rVV10's energy from the gas was off by 0.38 eV on average (70% of their mean size), and too low in 16. Against seven measured activation energies of eliminations from silanes, halodisilanes and germanes in the gas, r²SCAN+rVV10 with zero-point terms was off by 0.18 eV on average (8%), and missed our mark on the changes between like reactions (0.28 eV off, or about 100% of their mean size). On those molecules ωB97M-V (7%) and CCSD(T) (5%) met our marks. The highest step of one atom's removal didn't predict the measured activation energies of eight whole etches of Si and SiO₂, and missed our mark. Three of those, all by halogens or their atoms, had a stage for which no path to a stable product was found, and the other five were off by 0.8 eV on average (about 80%). RPBE has no dispersion term, so can put a state that dispersion binds, as it does a large adsorbed molecule, far too high. The methods' agreement is therefore also counted without it. A value “on a cluster” is a hybrid's on the slab, corrected to the named method on a cluster that is cut from it, and so isn't independent of that hybrid's."], "members": [{"member": "Ge", "note": "Its own record lists a doubt.", "r²SCAN+rVV10": -0.07, "CCSD(T) on a cluster": 0.09, "HSE06-D3(BJ)": 0.17, "rev-vdW-DF2": 0.01, "RPBE": 0.38, "ωB97M-V": -0.04}, {"member": "Si", "note": "Its own record lists a doubt.", "r²SCAN+rVV10": -0.87, "CCSD(T) on a cluster": -0.79, "HSE06-D3(BJ)": -0.64, "rev-vdW-DF2": -0.74, "RPBE": -0.33, "ωB97M-V": -0.89}], "agreement": {"margin": 0.03, "all methods but CCSD(T) on a cluster and RPBE": {"on_each_member's_sign": {"agree": 1, "disagree": 1}, "on_each_pair's_order": {"agree": 1, "disagree": 0}}, "all methods": {"on_each_member's_sign": {"agree": 1, "disagree": 1}, "on_each_pair's_order": {"agree": 1, "disagree": 0}}, "HSE06-D3(BJ) against r²SCAN+rVV10": {"on_each_member's_sign": {"agree": 1, "disagree": 1}, "on_each_pair's_order": {"agree": 1, "disagree": 0}, "mean_difference": 0.235, "mean_absolute_difference_as_percent_of_the_mean_size": 50.0, "mean_absolute_difference_in_changes_between_members_as_percent_of_their_mean_size": 1.3}, "rev-vdW-DF2 against r²SCAN+rVV10": {"on_each_member's_sign": {"agree": 1, "disagree": 0, "too_close_to_tell": 1}, "on_each_pair's_order": {"agree": 1, "disagree": 0}, "mean_difference": 0.105, "mean_absolute_difference_as_percent_of_the_mean_size": 22.3, "mean_absolute_difference_in_changes_between_members_as_percent_of_their_mean_size": 6.2}, "ωB97M-V against r²SCAN+rVV10": {"on_each_member's_sign": {"agree": 2, "disagree": 0}, "on_each_pair's_order": {"agree": 1, "disagree": 0}, "mean_difference": 0.005, "mean_absolute_difference_as_percent_of_the_mean_size": 5.3, "mean_absolute_difference_in_changes_between_members_as_percent_of_their_mean_size": 6.3}, "CCSD(T) on a cluster against r²SCAN+rVV10": {"on_each_member's_sign": {"agree": 1, "disagree": 1}, "on_each_pair's_order": {"agree": 1, "disagree": 0}, "mean_difference": 0.12, "mean_absolute_difference_as_percent_of_the_mean_size": 25.5, "mean_absolute_difference_in_changes_between_members_as_percent_of_their_mean_size": 10.0}, "RPBE against r²SCAN+rVV10": {"on_each_member's_sign": {"agree": 1, "disagree": 1}, "on_each_pair's_order": {"agree": 1, "disagree": 0}, "mean_difference": 0.495, "mean_absolute_difference_as_percent_of_the_mean_size": 105.3, "mean_absolute_difference_in_changes_between_members_as_percent_of_their_mean_size": 11.3}}}]}